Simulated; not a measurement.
{"formula": "Ba4CaMg3", "space_group": "Pmmm", "property": "electric field gradients and quadrupole couplings", "method": {"name": "r²SCAN", "program": "dft", "known_error": "In our tests on 74 crystals, 83 quadrupole couplings of various elements lay typically 10% from the measured ones, and within 25% four times in five, though small ones can be far off."}, "notes": ["The gradients are for atoms at rest. Vzz is the tensor's principal value of largest size. A coupling is the size of eQVzz/h, for the isotope's tabulated quadrupole moment Q (Stone, IAEA, INDC(NDS)-0833, 2021). A site's number counts its element's sites in the structure's order."], "caution": "Some of these results are doubtful; see the notes after them.", "structure": {"cell": {"a": 4.502, "b": 6.3, "c": 12.626}, "sites": [["Ba", "1a", 0, 0, 0], ["Ba", "1c", 0, 0, 0.5], ["Ba", "2r", 0, 0.5, 0.2652], ["Ca", "1f", 0.5, 0.5, 0], ["Mg", "1h", 0.5, 0.5, 0.5], ["Mg", "2s", 0.5, 0, 0.2406]], "relaxed_in": "r²SCAN", "starting_structure": "a calculated one from the Alexandria database"}, "values": {"sites": {"Ba1": {"Vzz_1e21_V_per_m2": 4.82, "asymmetry": 0.94, "isotope": "137Ba", "quadrupole_coupling_size_MHz": 27.5, "highest_NQR_line_MHz": 15.6}, "Ba2": {"Vzz_1e21_V_per_m2": -1.4, "asymmetry": 0.29, "isotope": "137Ba", "quadrupole_coupling_size_MHz": 7.98, "highest_NQR_line_MHz": 4.04}, "Ba3": {"Vzz_1e21_V_per_m2": -1.54, "asymmetry": 0.95, "isotope": "137Ba", "quadrupole_coupling_size_MHz": 8.76, "highest_NQR_line_MHz": 5.0}, "Ca": {"Vzz_1e21_V_per_m2": 1.0, "asymmetry": 0.94, "isotope": "43Ca", "quadrupole_coupling_size_MHz": 0.982, "highest_NQR_line_MHz": 0.191}, "Mg1": {"Vzz_1e21_V_per_m2": 0.29, "asymmetry": 0.37, "Vzz_axis": "along c", "isotope": "25Mg", "quadrupole_coupling_size_MHz": 1.4, "highest_NQR_line_MHz": 0.41}, "Mg2": {"Vzz_1e21_V_per_m2": 0.51, "asymmetry": 0.36, "Vzz_axis": "along a", "isotope": "25Mg", "quadrupole_coupling_size_MHz": 2.47, "highest_NQR_line_MHz": 0.723}}}, "ground_state": {"method": "r²SCAN", "program": "dft", "energy_above_hull_meV_per_atom": 54, "magnetic_order": "none"}, "notes_on_the_results": {"notes": ["At Ba1, Ba2, Ba3 and Ca, a coarser mesh of k-points may change the gradient by up to a quarter, or by 0.04 × 10²¹ V/m² where it is small.", "Where the asymmetry is near 1, Vzz's sign and axis say little."]}, "run_times": {"this_property": ["r²SCAN single point with electric field gradients, 2 runs (8 atoms): 17 s (528 k-points) and 24 s (1,100 k-points) on 16 vCPUs (AMD EPYC)."]}}